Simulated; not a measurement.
{"molecule": "IrF(CO)3", "what": "How tricarbonylfluoroiridium ionises, takes up an electron and breaks into ions, in the gas", "formula": "C3FIrO3", "ligands": {"CO": "carbonyl"}, "about": "Each species is calculated as one molecule in vacuum, in its lowest form found. Molecules are chosen to fill series, and some have never been made.", "series": ["The ions of MF(CO)3, in the gas", "The ions of Ir(CO)3X, in the gas", "The ions of IrF(CO)ₙ, in the gas", "Ions by the loss of F from MF(CO)3, in the gas", "Ions by the loss of X from Ir(CO)3X, in the gas", "Ions by the loss of F from IrF(CO)ₙ, in the gas", "Ions by the loss of CO from MF(CO)3, in the gas", "Ions by the loss of CO from Ir(CO)3X, in the gas", "Ions by the loss of CO from IrF(CO)ₙ, in the gas"], "method": {"program": "PySCF 2.15.1, with density fitting. Our own code converges most of its orbitals, by direct minimisation, moves the atoms, and does some of its sums in a faster order.", "structures": "Relaxed in ωB97X-D3(BJ) and def2-TZVP (def2-SVP on C and H past 12 atoms), with core potentials beyond Kr, and with diffuse s and p functions for an anion. Differences of its forces gave the harmonic vibrations. Hirshfeld's charges and spins rest on spherical, spin-restricted Hartree–Fock atoms in their ground configurations, with fractional fillings.", "search": "A neutral's shapes, conformers and spins were searched with the learned potential OrbMol-v2, and then with DFT. Each ion was relaxed in its likely spins, first in def2-SVP, from the neutral's structure, from forms that the potential proposed and, with up to 8 atoms, from stretched and bent ones. It's the lowest form that any start reached, even if its bonds changed. Other isomers weren't searched for, and may lie lower.", "energies": "Differences of single points on those structures, with all electrons and scalar relativity (X2C), in x2c-TZVPPall with diffuse s, p and d functions (on H, x2c-TZVPall with a diffuse s). Each electronic state is the lowest found in ωB97X-D3(BJ), and the other methods start from it. Open shells are unrestricted, and so is a singlet where that was found to lower it. The main method is ωB97M-V, whose VV10 term is added after convergence, and B2GP-PLYP is a double hybrid. Each species has the spin that is lowest in ωB97M-V, unless all three other functionals put another lower. PBE0, and r²SCAN more so, tend to spread a hole or an extra electron too widely, which makes such ions too stable. An anion counts only if it holds its electron, in ωB97M-V and at its own structure, since the energy of one that doesn't depends on the basis.", "CCSD(T)": "On BHandHLYP's determinant of the same state, in x2c-QZVPPall with diffuse s to f functions (on H, x2c-TZVPPall with diffuse s and p). The empty orbitals are cut to the natural ones with fillings over about 10⁻⁴, and MP2 adds the rest. The valence is correlated, with the outer core of groups 1 to 12 and the filled d shell of groups 13 and 14. It isn't extrapolated to a complete basis.", "shared_terms": "Every method's value includes the same spin–orbit shift, from two-component X2C with Boettger's screening, in a split-valence basis, with 30% exact and 70% non-collinear Slater exchange, whose spin part is scaled where a transition metal's spin would otherwise change. In tests that scaling itself lowered a state by up to 0.14 eV (2% of an ionisation energy), and which states had it isn't recorded. The shift can also miss much of a degenerate level's lowering, which matters most in small radicals of heavy metals. Adiabatic values and thresholds are for 0 K, with the same unscaled zero-point energies. Vertical ones have none. An affinity is positive where the anion lies below the neutral.", "neutrals_whose_search_was_refined_in_PBE0-D3(BJ)_in_dft": ["Ir(CO)3", "CO"]}, "checks_against_measurements": ["On 24 measured vertical ionisation energies of transition metals' compounds (d⁰ and d¹⁰ halides and oxides, metallocenes and two carbonyls), ωB97M-V is off by a mean of 0.22 eV (2.3%), which passes the limit of 5% that was set beforehand, as do its trends. It had no case like this one, so this counts as unchecked.", "On 23 measured adiabatic ionisation energies of transition metals' compounds (small oxides, carbonyls, Cp compounds and three monofluorides), ωB97M-V is off by a mean of 0.22 eV (2.9%), which passes the limit of 5% that was set beforehand, as do its trends. It had no case like this one, so this counts as unchecked.", "On 36 measured adiabatic electron affinities of transition metals' compounds (mostly oxides and carbonyls, with only two halides), ωB97M-V is off by a mean of 0.20 eV (9.8%), which passes the limit of 12% that was set beforehand, as do its trends. It had no case like this one, so this counts as unchecked.", "On 14 measured vertical detachment energies (two thirds of them of metal halides' closed-shell anions), ωB97M-V is off by a mean of 0.13 eV (2.7%), but that is too few to judge. It gave no value for 1 more. Its mean signed error is -2.0%, and its largest is 0.22 eV. Its differences between related molecules are 17% off, and 5 of the 5 that are clearly not zero have the right sign. The other methods' mean errors are PBE0-D3(BJ) 11.1% on 14, r²SCAN-D4 15.0% on 14, B2GP-PLYP-D3(BJ) 5.4% on 14, CCSD(T) 1.2% on 14.", "On 16 measured thresholds of dissociative ionisation (of halomethanes, three hydrides and three carbonyls), ωB97M-V is off by a mean of 0.25 eV (2.1%), which passes the limit of 3% that was set beforehand, as do its trends. It had no case like this one, so this counts as unchecked.", "Vertical affinities and the other thresholds have no check of their own."], "check_of_the_search": "120 of these molecules, of up to 25 atoms, were drawn at random and calculated again from other starts, with twice the search. Of 63 main-group ones, 59 kept their ionisation energies and adiabatic affinity within 0.05 eV (about 0.5% of an ionisation energy), and in 1 a value changed by over 0.2 eV or only one search found the ion. Of 57 with a transition metal, 54 kept their ionisation energies and adiabatic affinity within 0.05 eV (about 0.5% of an ionisation energy), and in none a value changed by over 0.2 eV or only one search found the ion.", "check_in_a_second_code": "Psi4 1.11 repeated ωB97M-V's single points for 56 small molecules drawn at random, from its own first guess and with no search for the electronic state. Of 99 adiabatic ionisation energies and affinities, 88 agree within 0.02 eV (about 0.2% of an ionisation energy, or 1% of an affinity), and 9 differ by over 0.1 eV. In 8 of those Psi4's total energies are the higher, as they would be if it stopped in a higher state. The median difference is 0.3 meV. ", "doubts": ["Some of these results are doubtful; see the notes after them."], "ionisation": {"vertical_ionisation_energy": {"eV": {"ωB97M-V": 9.14, "PBE0-D3(BJ)": 9.25, "r²SCAN-D4": 9.32, "B2GP-PLYP-D3(BJ)": 9.43, "CCSD(T)": 9.31}, "agreement": "They agree on its sign, and span 0.29 eV (3% of ωB97M-V's).", "of_which_eV": {"spin–orbit": -0.18}}, "adiabatic_ionisation_energy": {"eV": {"ωB97M-V": 8.9, "PBE0-D3(BJ)": 9.12, "r²SCAN-D4": 9.22, "B2GP-PLYP-D3(BJ)": 9.34, "CCSD(T)": 9.17}, "agreement": "They agree on its sign, and span 0.44 eV (5% of ωB97M-V's).", "of_which_eV": {"zero-point": 0.0, "spin–orbit": -0.18}}, "the_ion's_relaxation_from_the_neutral's_structure_in_ωB97M-V_eV": -0.23, "the_orbital_that_is_emptied_in_ωB97M-V": {"percent_on": {"Ir 5d": 79, "Ir 6s": 18}, "rms_radius_Å": 1.2, "without_that_electron_it_is_a": "doublet"}}, "attachment": {"vertical_electron_affinity": {"eV": {"ωB97M-V": 1.14, "PBE0-D3(BJ)": 1.34, "r²SCAN-D4": 1.4, "B2GP-PLYP-D3(BJ)": 1.15, "CCSD(T)": 1.08}, "agreement": "They agree on its sign, and span 0.32 eV (28% of ωB97M-V's).", "of_which_eV": {"spin–orbit": 0.02}}, "adiabatic_electron_affinity": {"eV": {"ωB97M-V": 1.35, "PBE0-D3(BJ)": 1.57, "r²SCAN-D4": 1.69, "B2GP-PLYP-D3(BJ)": 1.41, "CCSD(T)": 1.34}, "agreement": "They agree on its sign, and span 0.35 eV (26% of ωB97M-V's).", "of_which_eV": {"zero-point": 0.04, "spin–orbit": 0.02}}, "anion's_vertical_detachment_energy": {"eV": {"ωB97M-V": 1.51, "PBE0-D3(BJ)": 1.7, "r²SCAN-D4": 1.74, "B2GP-PLYP-D3(BJ)": 1.49, "CCSD(T)": 1.43}, "agreement": "They agree on its sign, and span 0.31 eV (21% of ωB97M-V's).", "of_which_eV": {"spin–orbit": 0.02}}, "the_ion's_relaxation_from_the_neutral's_structure_in_ωB97M-V_eV": -0.17, "the_extra_electron's_orbital_in_the_relaxed_anion_in_ωB97M-V": {"percent_on": {"C 2p": 62, "O 2p": 23, "Ir 5d": 4, "beyond the free atoms' filled and partly filled shells": 8}, "rms_radius_Å": 2.4, "without_that_electron_it_is_a": "singlet"}}, "breaking": {"a_threshold_is": "The least energy that an electron has to bring, for two parts at rest in their lowest forms. An ion can appear later than that, since no barrier or rate of breaking is calculated, and attachment happens only at the molecule's resonances, which aren't calculated either. A negative threshold means that the step gives out energy. To break a bond into neutrals or an ion pair, an electron usually has to excite the molecule first, which can take several eV more than the energy given. Only the breaks that are listed were calculated, and another, such as one within a ligand or the loss of H2 or HX, may need less.", "breaks": [{"parts": [{"species": "Ir(CO)3", "name": "tricarbonyliridium", "spins": {"Ir(CO)3": "doublet", "Ir(CO)3⁺": "singlet", "Ir(CO)3⁻": "singlet"}, "in_ωB97M-V_eV": {"adiabatic ionisation energy": 7.53, "adiabatic electron affinity": 2.43}}, {"species": "F", "name": "fluorine atom", "spins": {"F": "doublet", "F⁺": "triplet", "F⁻": "singlet"}, "in_ωB97M-V_eV": {"adiabatic ionisation energy": 17.43, "adiabatic electron affinity": 3.34}}], "thresholds": [{"bond dissociation energy at 0 K": "IrF(CO)3 → Ir(CO)3 + F", "eV": {"ωB97M-V": 4.73, "PBE0-D3(BJ)": 4.53, "r²SCAN-D4": 4.66, "B2GP-PLYP-D3(BJ)": 4.64, "CCSD(T)": 4.73}, "agreement": "They agree on its sign, and span 0.20 eV (4% of ωB97M-V's).", "of_which_eV": {"zero-point": -0.1, "spin–orbit": 0.0}}, {"dissociative ionisation": "e⁻ + IrF(CO)3 → Ir(CO)3⁺ + F + 2 e⁻", "eV": {"ωB97M-V": 12.26, "PBE0-D3(BJ)": 12.3, "r²SCAN-D4": 12.62, "B2GP-PLYP-D3(BJ)": 12.39, "CCSD(T)": 12.33}, "agreement": "They agree on its sign, and span 0.36 eV (3% of ωB97M-V's).", "of_which_eV": {"zero-point": -0.06, "spin–orbit": 0.0}, "dissociation_energy_of_IrF(CO)3⁺_into_these_in_ωB97M-V_eV": 3.36}, {"dissociative ionisation": "e⁻ + IrF(CO)3 → Ir(CO)3 + F⁺ + 2 e⁻", "eV": {"ωB97M-V": 22.16, "PBE0-D3(BJ)": 21.96, "r²SCAN-D4": 22.19, "B2GP-PLYP-D3(BJ)": 22.01, "CCSD(T)": 22.05}, "agreement": "They agree on its sign, and span 0.23 eV (1% of ωB97M-V's).", "of_which_eV": {"zero-point": -0.1, "spin–orbit": 0.0}, "dissociation_energy_of_IrF(CO)3⁺_into_these_in_ωB97M-V_eV": 13.25}, {"dissociative attachment": "e⁻ + IrF(CO)3 → Ir(CO)3⁻ + F", "eV": {"ωB97M-V": 2.29, "PBE0-D3(BJ)": 1.94, "r²SCAN-D4": 1.95, "B2GP-PLYP-D3(BJ)": 1.86, "CCSD(T)": 2.12}, "agreement": "They agree on its sign, and span 0.43 eV (19% of ωB97M-V's).", "of_which_eV": {"zero-point": -0.12, "spin–orbit": -0.01}, "dissociation_energy_of_IrF(CO)3⁻_into_these_in_ωB97M-V_eV": 3.64}, {"dissociative attachment": "e⁻ + IrF(CO)3 → Ir(CO)3 + F⁻", "eV": {"ωB97M-V": 1.39, "PBE0-D3(BJ)": 1.31, "r²SCAN-D4": 1.38, "B2GP-PLYP-D3(BJ)": 1.28, "CCSD(T)": 1.38}, "agreement": "They agree on its sign, and span 0.11 eV (8% of ωB97M-V's).", "of_which_eV": {"zero-point": -0.1, "spin–orbit": 0.0}, "dissociation_energy_of_IrF(CO)3⁻_into_these_in_ωB97M-V_eV": 2.74}, {"ion pair": "e⁻ + IrF(CO)3 → Ir(CO)3⁺ + F⁻ + e⁻", "eV": {"ωB97M-V": 8.92, "PBE0-D3(BJ)": 9.08, "r²SCAN-D4": 9.33, "B2GP-PLYP-D3(BJ)": 9.03, "CCSD(T)": 8.98}, "agreement": "They agree on its sign, and span 0.41 eV (5% of ωB97M-V's).", "of_which_eV": {"zero-point": -0.06, "spin–orbit": 0.0}}]}, {"parts": [{"species": "IrF(CO)2", "name": "dicarbonylfluoroiridium", "spins": {"IrF(CO)2": "singlet", "IrF(CO)2⁺": "doublet", "IrF(CO)2⁻": "doublet"}, "in_ωB97M-V_eV": {"adiabatic ionisation energy": 9.41, "adiabatic electron affinity": 1.77}}, {"species": "CO", "name": "carbon monoxide", "spins": {"CO": "singlet", "CO⁺": "doublet"}, "in_ωB97M-V_eV": {"adiabatic ionisation energy": 14.21}, "notes": ["No form of CO⁻ was found that holds its electron and lies less than 1 eV above CO, in ωB97X-D3(BJ) and without zero-point energy."]}], "thresholds": [{"bond dissociation energy at 0 K": "IrF(CO)3 → IrF(CO)2 + CO", "eV": {"ωB97M-V": 1.39, "PBE0-D3(BJ)": 1.48, "r²SCAN-D4": 1.49, "B2GP-PLYP-D3(BJ)": 1.42, "CCSD(T)": 1.32}, "agreement": "They agree on its sign, and span 0.17 eV (12% of ωB97M-V's).", "of_which_eV": {"zero-point": -0.08, "spin–orbit": 0.0}}, {"dissociative ionisation": "e⁻ + IrF(CO)3 → IrF(CO)2⁺ + CO + 2 e⁻", "eV": {"ωB97M-V": 10.8, "PBE0-D3(BJ)": 11.09, "r²SCAN-D4": 11.2, "B2GP-PLYP-D3(BJ)": 11.3, "CCSD(T)": 11.05}, "agreement": "They agree on its sign, and span 0.50 eV (5% of ωB97M-V's).", "of_which_eV": {"zero-point": -0.09, "spin–orbit": -0.17}, "dissociation_energy_of_IrF(CO)3⁺_into_these_in_ωB97M-V_eV": 1.9}, {"dissociative ionisation": "e⁻ + IrF(CO)3 → IrF(CO)2 + CO⁺ + 2 e⁻", "eV": {"ωB97M-V": 15.6, "PBE0-D3(BJ)": 15.46, "r²SCAN-D4": 15.33, "B2GP-PLYP-D3(BJ)": 15.45, "CCSD(T)": 15.32}, "agreement": "They agree on its sign, and span 0.28 eV (2% of ωB97M-V's).", "of_which_eV": {"zero-point": -0.08, "spin–orbit": 0.0}, "dissociation_energy_of_IrF(CO)3⁺_into_these_in_ωB97M-V_eV": 6.7}, {"dissociative attachment": "e⁻ + IrF(CO)3 → IrF(CO)2⁻ + CO", "eV": {"ωB97M-V": -0.39, "PBE0-D3(BJ)": -0.37, "r²SCAN-D4": -0.45, "B2GP-PLYP-D3(BJ)": -0.52, "CCSD(T)": -0.52}, "agreement": "They agree on its sign, and span 0.15 eV (38% of ωB97M-V's).", "of_which_eV": {"zero-point": -0.14, "spin–orbit": -0.02}, "dissociation_energy_of_IrF(CO)3⁻_into_these_in_ωB97M-V_eV": 0.96}, {"ion pair": "e⁻ + IrF(CO)3 → IrF(CO)2⁻ + CO⁺ + e⁻", "eV": {"ωB97M-V": 13.83, "PBE0-D3(BJ)": 13.61, "r²SCAN-D4": 13.39, "B2GP-PLYP-D3(BJ)": 13.5, "CCSD(T)": 13.47}, "agreement": "They agree on its sign, and span 0.44 eV (3% of ωB97M-V's).", "of_which_eV": {"zero-point": -0.13, "spin–orbit": -0.02}}]}], "notes": ["In ωB97M-V the lowest dissociative ionisation here is e⁻ + IrF(CO)3 → IrF(CO)2⁺ + CO + 2 e⁻, at 10.80 eV. It's the lowest in the other methods too.", "In ωB97M-V the lowest dissociative attachment here is e⁻ + IrF(CO)3 → IrF(CO)2⁻ + CO, at -0.39 eV. It's the lowest in the other methods too."]}, "structures": [{"species": "IrF(CO)3", "spin": "singlet", "spins_relaxed": ["singlet", "triplet"], "starts_relaxed": {"by the learned potential": 22, "by DFT": 11}, "in_ωB97X-D3(BJ)": {"parts": [{"part": "Ir", "count": 1, "Hirshfeld_charge_e": 0.08}, {"part": "F", "count": 1, "distances_Å": {"Ir–F": 1.962}, "Hirshfeld_charge_e": -0.33}, {"part": "CO", "count": 1, "distances_Å": {"Ir–C": 1.851}, "Hirshfeld_charge_e": -0.02}, {"part": "CO", "count": 2, "distances_Å": {"Ir–C": 1.952}, "Hirshfeld_charge_e": 0.14}], "angles_degrees": {"C–Ir–C": [91, 178], "C–Ir–F": [89, 180]}, "zero_point_energy_eV": 0.752, "harmonic_wavenumbers_cm⁻¹": "41 79 96 126 148 342 364 434 468 498 535 572 584 598 637 2135 2194 2283", "atoms_Å": "Ir 0.000 0.000 0.000; F -1.129 -0.390 -1.556; C 1.065 0.370 1.469; O 1.721 0.599 2.375; C 1.513 -0.814 -0.928; O 2.393 -1.282 -1.453; C -1.544 0.800 0.887; O -2.427 1.264 1.411"}}, {"species": "IrF(CO)3⁺", "spin": "doublet", "⟨S²⟩_in_ωB97M-V": 0.75, "starts_relaxed": {"by the learned potential": 21, "by DFT": 6}, "in_ωB97X-D3(BJ)": {"parts": [{"part": "Ir", "count": 1, "Hirshfeld_charge_e": 0.47, "Hirshfeld_spin": 0.93}, {"part": "F", "count": 1, "distances_Å": {"Ir–F": 1.916}, "Hirshfeld_charge_e": -0.24, "Hirshfeld_spin": 0.05}, {"part": "CO", "count": 1, "distances_Å": {"Ir–C": 1.939}, "Hirshfeld_charge_e": 0.2, "Hirshfeld_spin": 0.01}, {"part": "CO", "count": 2, "distances_Å": {"Ir–C": 2.006}, "Hirshfeld_charge_e": 0.29, "Hirshfeld_spin": 0.01}], "angles_degrees": {"C–Ir–C": [93, 174], "C–Ir–F": [87, 171]}, "zero_point_energy_eV": 0.749, "harmonic_wavenumbers_cm⁻¹": "64 86 91 93 162 315 346 416 418 430 444 525 555 569 624 2270 2314 2363", "atoms_Å": "Ir 0.000 0.000 0.000; F -1.072 -1.200 -1.040; C 1.083 1.004 1.256; O 1.707 1.553 2.011; C 1.599 -0.844 -0.870; O 2.466 -1.334 -1.371; C -1.718 0.717 0.748; O -2.689 1.095 1.144"}}, {"species": "IrF(CO)3⁻", "spin": "doublet", "⟨S²⟩_in_ωB97M-V": 0.77, "starts_relaxed": {"by the learned potential": 18, "by DFT": 6}, "in_ωB97X-D3(BJ)": {"parts": [{"part": "Ir", "count": 1, "Hirshfeld_charge_e": -0.08, "Hirshfeld_spin": 0.16}, {"part": "F", "count": 1, "distances_Å": {"Ir–F": 2.02}, "Hirshfeld_charge_e": -0.39, "Hirshfeld_spin": 0.03}, {"part": "CO", "count": 1, "distances_Å": {"Ir–C": 1.824}, "Hirshfeld_charge_e": -0.17, "Hirshfeld_spin": 0.07}, {"part": "CO", "count": 2, "distances_Å": {"Ir–C": 1.921}, "Hirshfeld_charge_e": -0.19, "Hirshfeld_spin": 0.37}], "angles_degrees": {"C–Ir–C": [92, 176], "C–Ir–F": [88, 180]}, "zero_point_energy_eV": 0.71, "harmonic_wavenumbers_cm⁻¹": "46 80 88 98 155 258 385 428 448 492 509 561 583 618 640 1973 2008 2091", "atoms_Å": "Ir 0.000 0.000 0.000; F -1.114 -0.325 -1.654; C 1.009 0.307 1.488; O 1.649 0.503 2.433; C 1.472 -0.842 -0.903; O 2.355 -1.349 -1.456; C -1.547 0.807 0.804; O -2.483 1.298 1.279"}}], "notes_on_the_results": {"doubts": ["ωB97M-V is 0.35 eV from CCSD(T) for e⁻ + IrF(CO)3 → IrF(CO)2⁻ + CO⁺ + e⁻, so the main value is unsure."]}, "run_times": ["search over shapes, conformers and spins, with the learned potential OrbMol-v2, 2 runs (6 to 8 atoms): 22 to 24 s each on 4 vCPUs (AMD EPYC).", "ωB97X-D3(BJ) relaxations of a neutral species, with its vibrations, and its single points in four functionals and with spin–orbit coupling, and its ions at that structure, its Hartree–Fock orbitals and its dipole in small fields, in PySCF, 3 runs (6 to 8 atoms): 822 to 1,165 s each on 8 vCPUs (AMD EPYC).", "CCSD(T) in a quadruple-zeta basis, in PySCF, 12 runs (7 to 8 atoms): 336 to 9,511 s each on 32 vCPUs (AMD EPYC, Intel Xeon).", "search over the ions' shapes, conformers and spins, with the learned potential OrbMol-v2, 3 runs (6 to 8 atoms): 37 to 45 s each on 4 vCPUs (AMD EPYC, Intel Xeon).", "ωB97X-D3(BJ) relaxations of a cation, with its vibrations, and its single points in four functionals and with spin–orbit coupling, in PySCF, 3 runs (6 to 8 atoms): 483 to 1,176 s each on 8 vCPUs (AMD EPYC, Intel Xeon).", "ωB97X-D3(BJ) relaxations of an anion, with its vibrations, and its single points in four functionals and with spin–orbit coupling, in PySCF, 3 runs (6 to 8 atoms): 728 to 1,923 s each on 8 vCPUs (AMD EPYC, Intel Xeon).", "ωB97X-D3(BJ) relaxations of a neutral species, with its vibrations, and its single points in four functionals and with spin–orbit coupling, and its ions at that structure, its Hartree–Fock orbitals and its dipole in small fields, in PySCF, 2 runs (1 to 2 atoms): 14 to 21 s each on 4 vCPUs (AMD EPYC).", "CCSD(T) in a quadruple-zeta basis, in PySCF, 5 runs (1 to 2 atoms): 7 to 11 s each on 4 vCPUs (AMD EPYC).", "ωB97X-D3(BJ) relaxations of a cation, with its vibrations, and its single points in four functionals and with spin–orbit coupling, in PySCF, 2 runs (1 to 2 atoms): 10 to 26 s each on 4 vCPUs (AMD EPYC).", "ωB97X-D3(BJ) relaxations of an anion, with its vibrations, and its single points in four functionals and with spin–orbit coupling, in PySCF (1 atoms): 13 s on 4 vCPUs (AMD EPYC).", "CCSD(T) in a quadruple-zeta basis, in PySCF, 6 runs (6 atoms): 331 to 1,834 s each on 16 vCPUs (AMD EPYC).", "ωB97X-D3(BJ) relaxations of an anion, in PySCF (2 atoms): 14 s on 4 vCPUs (AMD EPYC)."]}